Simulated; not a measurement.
{"formula": "Pd7AuSb2", "space_group": "I4/mmm", "property": "orbital make-up of the electronic states", "method": {"name": "r²SCAN, with Löwdin's projections of the states", "program": "our DFT code", "known_error": "In our tests on 61 crystals, our DFT code and VASP agreed within 0.05 eV on a centre and 1 point on a share nine times in ten, but another choice of orbitals often changes a share by 10 to 60% of itself, and typically moves a centre by 0.1 eV, or by 0.3 for an early metal's d and 0.7 for a metal's p."}, "notes": ["Our DFT code projects the states on free atoms' orbitals, made orthogonal by Löwdin's method, and our own script averages over energy, so counts and shares are approximate.", "A shell's centre is the mean energy of the middle 80% of its filled states, over all its element's atoms, and its marks are the means around their 10% and 90% points. Its count includes its share of the bonds, so a formally empty shell has one too.", "Energies are from the Fermi level, and states are counted down to −12 eV, or −17 for Sb 5s and Sb 5p. A shell may have gaps between its marks, so its centre is a mean and needn't be a level. Weight in a distant band can pull a mark far out, and the centre too.", "Densities of states are of both spins, and are converged to about 5%, except beside narrow peaks and in dips. Those at the Fermi level are averaged over about 0.1 eV, so beside a steep edge they take in its tail.", "The rest of the states lies in shells that aren't named, such as most elements' outer s, or in no orbital, as between the atoms. Most metals' empty p shells aren't projected on, so their neighbours' counts and shares take in part of that weight.", "These states are calculated without spin–orbit coupling, which would split Au 5d and Sb 5p."], "values": {"filled_shells": {"Pd 4d": {"electrons_per_atom": 9.4, "centre_eV": -2.87, "lower_mark_eV": -5.0, "upper_mark_eV": -1.1}, "Au 5d": {"electrons_per_atom": 9.7, "centre_eV": -3.98, "lower_mark_eV": -5.3, "upper_mark_eV": -1.3}, "Sb 5s": {"electrons_per_atom": 1.6, "centre_eV": -10.28, "lower_mark_eV": -11.2, "upper_mark_eV": -3.5}, "Sb 5p": {"electrons_per_atom": 3.2, "centre_eV": -4.36, "lower_mark_eV": -6.0, "upper_mark_eV": -0.9}}, "states_at_the_fermi_level_per_eV_per_atom": 0.35, "mean_states_per_eV_per_atom_in_ranges_from_the_fermi_level": {"−1.5 to 0 eV": 0.98, "−0.3 to 0 eV": 0.41, "0 to 0.3 eV": 0.39, "0 to 1.5 eV": 0.37}, "shares_at_the_fermi_level_percent": {"Pd 4d": 49, "Sb 5p": 24, "Au 5d": 6, "Sb 5s": 3, "the rest": 18}, "states_at_the_fermi_level_per_eV_per_atom_of_its_element": {"Pd 4d": 0.25, "Au 5d": 0.2, "Sb 5s": 0.059, "Sb 5p": 0.42}}, "structure": {"cell": {"a": 4.016, "c": 21.978}, "sites": [["Pd", "2a", 0, 0, 0], ["Pd", "4d", 0, 0.5, 0.25], ["Pd", "8g", 0, 0.5, 0.091], ["Au", "2b", 0, 0, 0.5], ["Sb", "4e", 0, 0, 0.168]], "relaxed_in": "r²SCAN", "starting_structure": "a calculated one from the Alexandria database"}, "ground_state": {"method": "r²SCAN", "program": "our DFT code", "energy_above_hull_meV_per_atom": 71, "magnetic_order": "none"}, "notes_on_the_results": {"notes": ["Within 1.5 eV of the Fermi level the density of states, per eV and atom and averaged over about 0.1 eV, is highest (1.82) at −1.15 eV. Within 1.5 eV of the Fermi level it is lowest (0.24) at +1.10 eV."]}, "run_times": {"this_property": ["Our DFT code, r²SCAN single point with density of states (10 atoms, 9×9×9 k-mesh, 17×17×17 k-mesh for the density of states): 85 s on 16 vCPUs (Intel Xeon)."]}}